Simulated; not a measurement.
{"formula": "Mn2IrSi", "space_group": "F-43m", "property": "magnetocrystalline anisotropy and orbital moments", "method": {"name": "r²SCAN with spin–orbit coupling, in the projected form, by second variation, summed by tetrahedra", "program": "dft", "known_error": "On 20 ferromagnetic metals in our tests, given their measured structures and orders, it had the measured easy direction for 16 and the anisotropy constant within a factor of two for 10, but another order can reverse its sign. r²SCAN has no unique form for spins that can tilt. On 60 random magnets with small cells, in the DFT code but with smearing, older PAW data and coarser k-meshes, the spin–orbit part in its multicollinear form, which we trust less, differed from the projected form's by a median of 21%, and had the other sign for 6. In the projected form, second variation came within 10% of self-consistent runs for 56 of the 58 of those that had both."}, "notes": ["These values belong to the calculated collinear order, which may well not be the real one, and another order would have others.", "In the calculated order, spins are opposed in 3/4 of the Mn1–Mn2 pairs at 2.58 Å. An element's sites are numbered as they come in the structure. The real crystal's pattern can be another.", "With so heavy an element, second variation can be a third off a self-consistent result.", "The anisotropy is for 0 K, and includes the dipolar energy. We haven't tested the orbital moments against measurements.", "The remaining notes are on the crystal's structure and ground state.", "r²SCAN can give a metal moments that are too large, or that the real one lacks, and can choose the wrong order.", "r²SCAN's large moments on Mn made several metals' volumes over 5% too large in our tests."], "caution": "The crystal's structure or ground state is in some doubt; see the notes after the results.", "values": {"anisotropy_constant_MJ_per_m3": 17.6, "anisotropy_energy_meV_per_magnetic_atom": 2.9, "easy_axis": "[1 −1 1]", "direction_is_clear_of_the_k_point_error": true, "orbital_moments_μB": {"spins along [1 −1 1]": {"Mn1": 0.025, "Mn2": 0.051, "Ir": -0.026, "Si": -0.004}, "spins along [110]": {"Mn1": 0.031, "Mn2": 0.054, "Ir": 0.022, "Si": 0.0}}}, "structure": {"cell": {"a": 5.963}, "sites": [["Mn", "4a", 0, 0, 0], ["Mn", "4c", 0.25, 0.25, 0.25], ["Ir", "4b", 0.5, 0.5, 0.5], ["Si", "4d", 0.75, 0.75, 0.75]], "relaxed_in": "r²SCAN", "starting_structure": "a calculated one from the Open Quantum Materials Database"}, "ground_state": {"method": "r²SCAN", "program": "dft", "energy_above_hull_meV_per_atom": 148, "magnetic_order": "antiferromagnetic", "kind_of_order_is_decided_in_this_method": false}, "notes_on_the_results": {"notes": ["Spin–orbit coupling is added to the collinear state by second variation. In r²SCAN the spin moments within atomic spheres are Mn1 ±3.43, Mn2 ±3.52, Ir ±0.19, Si ±0.03 μB.", "The easy axis is [1 −1 1]. Spins at right angles to it, along [110], cost 2.91 meV per magnetic atom more, so K = 17.57 MJ/m³, to within about 0.45 from the k-points and how they are summed. The order has less symmetry than the crystal, and this is for the domain whose spins are reversed by the shortest step along [101] and kept by that along [011].", "In meV per magnetic atom, the energy along [110] less that along [1 −1 1] is made of +2.70 from spin–orbit coupling in second variation with smearing, +0.15 from removing the smearing and +0.06 from the dipolar fields between the atoms (without a sample's shape). Half the change in each element's spin–orbit energy is Mn −0.04, Ir +2.36, Si −0.02. That splits what two elements cause together equally between them, and would add up to the first part if second order were exact.", "Orbital moments are means over a site's atoms, projected on orthogonalised (Löwdin) atomic orbitals, in second variation, and positive where parallel to the atom's spin.", "The dipolar part is summed over the spin density of the run without spin–orbit coupling. It leaves out each atom's field on itself, taking an atom to be all the points that lie nearest to it.", "In its projected form, r²SCAN sees the spin density only along the direction that is being tested, so a tilt of the spins away from that direction has no exchange field.", "The finest k-mesh has 3,136 points. The directions' energies are summed on it by tetrahedra, which have no smearing but converge more slowly with the k-mesh. The density, the spin and orbital moments and the elements' shares have a Gaussian smearing of 0.1 eV. The PAW data and the cutoff, of 627 eV, are the defaults of the DFT code.", "The remaining notes are on the crystal's structure and ground state.", "The magnetic order is undecided, since the lowest states are too close to rank with confidence.", "In its magnetic order, a distortion strains the crystal by up to 0.3% and shifts atoms by up to 0.03 Å, which is averaged out in the structure that is given."]}, "run_times": {"this_property": ["r²SCAN single point (8 atoms, 392 k-points, spin-polarised): 23 s on 4 vCPUs (Intel Xeon).", "NumPy and SciPy, dipolar sum over the spin density: 3 s on 4 vCPUs (Intel Xeon).", "r²SCAN single point with force-theorem magnetic anisotropy, continued from the converged state, 2 runs (8 atoms, 392 k-points, spin-polarised): 85 s and 3.6 min (3,136-point k-mesh for the non-self-consistent bands) on 4 vCPUs (Intel Xeon).", "Together these used 22 vCPU-minutes."]}}